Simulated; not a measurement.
{"formula": "NaZn2InCl6", "space_group": "C2/c", "property": "orbital make-up of the electronic states", "method": {"name": "r²SCAN+rVV10, with Löwdin's projections of the states", "program": "our DFT code", "known_error": "In our tests on 61 crystals, our DFT code and VASP agreed within 0.05 eV on a centre and 1 point on a share nine times in ten, but another choice of orbitals often changes a share by 10 to 60% of itself, and typically moves a centre by 0.1 eV, or by 0.3 for an early metal's d and 0.7 for a metal's p."}, "notes": ["Our DFT code projects the states on free atoms' orbitals, made orthogonal by Löwdin's method, and our own script averages over energy, so counts and shares are approximate.", "A shell's centre is the mean energy of the middle 80% of its filled states, over all its element's atoms, and its marks are the means around their 10% and 90% points. Its count includes its share of the bonds, so a formally empty shell has one too.", "In our tests against measurement (in arXiv:1505.05245 and arXiv:2007.11150), r²SCAN put the d states of Zn and Cd 1.6 to 3.2 eV too high.", "Energies are from the valence-band top, and states are counted down to −17 eV. A shell may have gaps between its marks, so its centre is a mean and needn't be a level. Weight in a distant band can pull a mark far out, and the centre too.", "The shares of the highest filled and the lowest empty state are means over any states that are degenerate with them. Those within 0.3 eV can differ, since a flatter band nearby can outweigh that state.", "The rest of the states lies in shells that aren't named, such as most elements' outer s, or in no orbital, as between the atoms. Most metals' empty p shells aren't projected on, so their neighbours' counts and shares take in part of that weight.", "These states are calculated without spin–orbit coupling, which would split In 5p.", "The remaining notes are on the crystal's structure and ground state.", "The gap of a halide in r²SCAN+rVV10 is typically 25 to 35% too narrow, by our tests."], "structure": {"cell": {"a": 12.982, "b": 12.929, "c": 6.452, "beta": 96.49}, "sites": [["Na", "4e", 0, 0.2086, 0.25], ["Zn", "8f", 0.2008, 0.0869, 0.7888], ["In", "4e", 0, 0.5965, 0.25], ["Cl", "8f", 0.1175, 0.2176, 0.6235], ["Cl", "8f", 0.1281, 0.3872, 0.1875], ["Cl", "8f", 0.1522, 0.0682, 0.123]], "relaxed_in": "r²SCAN+rVV10", "starting_structure": "a calculated one from the Alexandria database"}, "values": {"filled_shells": {"Zn 3d": {"electrons_per_atom": 10.0, "centre_eV": -6.47, "lower_mark_eV": -6.8, "upper_mark_eV": -5.1}, "In 5s": {"electrons_per_atom": 1.9, "centre_eV": -1.8, "lower_mark_eV": -4.7, "upper_mark_eV": -0.1}, "In 5p": {"electrons_per_atom": 0.8, "centre_eV": null, "lower_mark_eV": null, "upper_mark_eV": -2.2}, "Cl 3p": {"electrons_per_atom": 5.6, "centre_eV": -2.95, "lower_mark_eV": -5.3, "upper_mark_eV": -1.8}}, "shares_within_0.3_eV_of_the_valence_band_top_percent": {"In 5s": 53, "Cl 3p": 42, "Zn 3d": 1, "In 5p": 1, "the rest": 3}, "shares_within_0.3_eV_of_the_conduction_band_bottom_percent": {"In 5p": 51, "Cl 3p": 10, "In 5s": 1, "the rest": 38}, "shares_of_the_highest_filled_state_percent": {"In 5s": 53, "Cl 3p": 44, "In 5p": 1, "Zn 3d": 1, "the rest": 2}, "shares_of_the_lowest_empty_state_percent": {"In 5p": 64, "Cl 3p": 7, "In 5s": 1, "the rest": 28}}, "ground_state": {"method": "r²SCAN+rVV10", "program": "our DFT code", "energy_above_hull_meV_per_atom": 41, "magnetic_order": "none"}, "notes_on_the_results": {"notes": ["Part of In 5p lies far down, among the s bands, which pull its lower mark down to −15.2 eV, and can pull its centre too, which comes out at −5.60 eV, so neither is given as a value."]}, "run_times": {"this_property": ["Our DFT code, r²SCAN+rVV10 single point with density of states (20 atoms, 36 k-points, 324-point k-mesh for the density of states): 55 s on 16 vCPUs (Intel Xeon)."]}}